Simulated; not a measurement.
{"series": "Adatoms on one layer of pseudomorphic Nb on Ta(110)", "what_changes": "the adatom", "about": "These values are gathered from the members' own records, and the series may have further members that aren't given here. A pair of members is compared in the methods that have both. The methods disagree on it if two put it in opposite orders, each by more than any stated margin, and it's otherwise too close to tell if one is within that margin. Signs are counted likewise. A percentage is null where the mean size is within the margin. Agreement between methods doesn't show that they're right.", "quantities": [{"quantity": "barrier for hopping, in the easiest direction, in eV", "methods_and_checks": ["Plane-wave PAW in the DFT code. Sites and paths were searched on a learned potential that was corrected to each member's first method, and were converged in every semilocal one, while any hybrid's values are single points. A barrier for hopping is the highest saddle on the lowest route that was found from the adatom's lowest site to a copy of it, less that site's energy. On flat faces, mostly of metals, r²SCAN+rVV10's barriers have a median error of 26% against 87 measurements, which misses our mark of 20%. No strained, capped, alloyed or partly covered metal was among them."], "members": [{"member": "Co", "note": "Its own record lists a doubt.", "r²SCAN+rVV10": 0.336, "PBEsol": 0.478, "RPBE": 0.421}, {"member": "Cu", "r²SCAN+rVV10": 0.269, "PBEsol": 0.288, "RPBE": 0.243}, {"member": "Nb", "note": "Its own record lists a doubt.", "r²SCAN+rVV10": 0.288, "PBEsol": 0.292, "RPBE": 0.277}, {"member": "Mo", "r²SCAN+rVV10": 0.423, "PBEsol": 0.437, "RPBE": 0.406}, {"member": "Ru", "r²SCAN+rVV10": 0.51, "PBEsol": 0.53, "RPBE": 0.5}, {"member": "W", "r²SCAN+rVV10": 0.57, "PBEsol": 0.584, "RPBE": 0.547}], "agreement": {"margin": 0.02, "all methods": {"on_each_member's_sign": {"agree": 6, "disagree": 0}, "on_each_pair's_order": {"agree": 13, "disagree": 1, "too_close_to_tell": 1}}, "PBEsol against r²SCAN+rVV10": {"on_each_member's_sign": {"agree": 6, "disagree": 0}, "on_each_pair's_order": {"agree": 13, "disagree": 1, "too_close_to_tell": 1}, "mean_difference": 0.0355, "mean_absolute_difference_as_percent_of_the_mean_size": 8.9, "mean_absolute_difference_in_changes_between_members_as_percent_of_their_mean_size": 31.6}, "RPBE against r²SCAN+rVV10": {"on_each_member's_sign": {"agree": 6, "disagree": 0}, "on_each_pair's_order": {"agree": 13, "disagree": 0, "too_close_to_tell": 2}, "mean_difference": -0.000333, "mean_absolute_difference_as_percent_of_the_mean_size": 7.2, "mean_absolute_difference_in_changes_between_members_as_percent_of_their_mean_size": 26.6}}}, {"quantity": "adsorption energy, in eV", "methods_and_checks": ["Plane-wave PAW in the DFT code. Sites and paths were searched on a learned potential that was corrected to each member's first method, and were converged in every semilocal one, while any hybrid's values are single points. An adsorption energy is from the clean slab and the free atom, and is negative where the atom binds. Against 26 measured adsorption energies of metal atoms, nearly all on metals, r²SCAN+rVV10's median error is 26% (0.53 eV; always guessing the measured median gives 15%), and it binds too strongly in 21. That misses our mark of 10%."], "members": [{"member": "Co", "note": "Its own record lists a doubt.", "r²SCAN+rVV10": -4.094, "PBEsol": -5.118, "RPBE": -3.926}, {"member": "Cu", "r²SCAN+rVV10": -3.734, "PBEsol": -3.69, "RPBE": -2.976}, {"member": "Nb", "note": "Its own record lists a doubt.", "r²SCAN+rVV10": -5.281, "PBEsol": -6.117, "RPBE": -5.02}, {"member": "Mo", "r²SCAN+rVV10": -4.307, "PBEsol": -5.386, "RPBE": -4.244}, {"member": "Ru", "r²SCAN+rVV10": -6.254, "PBEsol": -7.161, "RPBE": -5.853}, {"member": "W", "r²SCAN+rVV10": -5.87, "PBEsol": -6.723, "RPBE": -5.562}], "agreement": {"margin": 0.02, "all methods": {"on_each_member's_sign": {"agree": 6, "disagree": 0}, "on_each_pair's_order": {"agree": 15, "disagree": 0}}, "PBEsol against r²SCAN+rVV10": {"on_each_member's_sign": {"agree": 6, "disagree": 0}, "on_each_pair's_order": {"agree": 15, "disagree": 0}, "mean_difference": -0.776, "mean_absolute_difference_as_percent_of_the_mean_size": 16.1, "mean_absolute_difference_in_changes_between_members_as_percent_of_their_mean_size": 33.0}, "RPBE against r²SCAN+rVV10": {"on_each_member's_sign": {"agree": 6, "disagree": 0}, "on_each_pair's_order": {"agree": 15, "disagree": 0}, "mean_difference": 0.327, "mean_absolute_difference_as_percent_of_the_mean_size": 6.6, "mean_absolute_difference_in_changes_between_members_as_percent_of_their_mean_size": 22.3}}}]}